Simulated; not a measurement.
{"formula": "SrGd2Co2O7", "space_group": "P2_1", "property": "band gap and magnetic moments under pressure", "method": {"name": "r²SCAN+U (U = 2.3 eV on Co), from cells of slightly less and more volume with the shape and atoms relaxed, at 0 K", "program": "dft", "known_error": "In our tests of r²SCAN on nine mostly stiff crystals without moments, the gap's dE/d ln V was on average 1.0 eV from the measured one and its dE/dP 7 meV per GPa, though a soft crystal's error per GPa can be many times that, and those tests say nothing of a magnet's slopes."}, "notes": ["The remaining notes are on the crystal's structure and ground state.", "In our tests on oxides, the gap in r²SCAN with a U missed measured ones by 0.5 eV on average, and was about as often too wide as too narrow.", "r²SCAN+U can choose the wrong magnetic order, or give one to a crystal that really has none.", "With a U, an order of the d orbitals can distort a crystal far more than it really does."], "caution": "Some of these results are doubtful; see the notes after them.", "structure": {"cell": {"a": 5.452, "b": 5.473, "c": 19.514, "beta": 90.15}, "sites": [["Sr", "2a", 0.0036, 0, 0.2515], ["Sr", "2a", 0.4909, 0.4879, 0.2511], ["Gd", "2a", 0.0207, 0.0125, 0.4314], ["Gd", "2a", 0.0235, 0.011, 0.0685], ["Gd", "2a", 0.4794, 0.4653, 0.0682], ["Gd", "2a", 0.4836, 0.4704, 0.4312], ["Co", "2a", 0.0035, 0.9956, 0.6471], ["Co", "2a", 0.004, 0.9946, 0.848], ["Co", "2a", 0.492, 0.4821, 0.8446], ["Co", "2a", 0.4965, 0.4885, 0.6492], ["O", "2a", 0.0377, 0.0306, 0.7451], ["O", "2a", 0.043, 0.4438, 0.4559], ["O", "2a", 0.0508, 0.4361, 0.0419], ["O", "2a", 0.2408, 0.2506, 0.3429], ["O", "2a", 0.2414, 0.7457, 0.8561], ["O", "2a", 0.2426, 0.2369, 0.6265], ["O", "2a", 0.2428, 0.7371, 0.3588], ["O", "2a", 0.2452, 0.7309, 0.1431], ["O", "2a", 0.2446, 0.7494, 0.6428], ["O", "2a", 0.253, 0.2372, 0.1598], ["O", "2a", 0.2536, 0.244, 0.8736], ["O", "2a", 0.4486, 0.0429, 0.0421], ["O", "2a", 0.4507, 0.0477, 0.4584], ["O", "2a", 0.4708, 0.4593, 0.7504]], "relaxed_in": "r²SCAN+U (U = 2.3 eV on Co)", "starting_structure": "a calculated one from the Materials Project"}, "values": {"gap_slope_with_pressure_meV_per_GPa": 2.4, "gap_slope_with_log_volume_eV": -0.37, "least_direct_gap_slope_with_log_volume_eV": -0.33, "log_moment_slope_with_log_volume": 0.13, "hydrostatic_bulk_modulus_GPa": 155}, "ground_state": {"method": "r²SCAN+U", "program": "dft", "energy_above_hull_meV_per_atom": 38, "band_gap_eV": 0.57, "magnetic_order": "antiferromagnetic", "kind_of_order_is_decided_in_this_method": false}, "notes_on_the_results": {"notes": ["With 2% less and more volume (steps of 0.02 in ln V), and the shape and atoms relaxed, in the same magnetic order, the pressure changes by +3.24 and −2.95 GPa, which is a bulk modulus of 155 GPa. Each 1% of volume changes a by 0.38%, b by 0.34% and c by 0.28%, and the angles too.", "The r²SCAN+U gap changes by +9 meV when squeezed and by −6 meV when stretched, so dE/d ln V is −0.37 eV and dE/dP is 2.4 meV per GPa.", "The least direct gap changes by +8 meV when squeezed and by −6 meV when stretched, so its dE/d ln V is −0.33 eV and its dE/dP is 2.2 meV per GPa.", "The integral of the spin density's size, which is 1.66 μB per atom, changes by −0.25% when squeezed and by +0.25% when stretched, so d ln m/d ln V is 0.13.", "A slope of under 1 eV in the volume is within the method's error, so even its sign is unsure.", "The remaining notes are on the crystal's structure and ground state.", "The crystal's relaxation began in space group P4_2/mnm with 48 atoms in the primitive cell, and didn't keep that symmetry.", "Against the structure on which the magnetic orders were first compared, the lowest one's relaxation shifts atoms by up to 0.10 Å."]}, "run_times": {"this_property": ["r²SCAN+U relaxation in a fixed cell, 9 runs (48 atoms, 64 k-points, spin-polarised): from 11 min to 23 min (both of those: 9 steps) on 16 vCPUs, summing to 3.0 h.", "r²SCAN+U single point with band energies, 3 runs (48 atoms, 64 k-points, bands at 34 k-points, spin-polarised): 3.7 to 11 min each on 16 vCPUs (Intel Xeon), summing to 20 min.", "Together these used 53 vCPU-hours."]}}